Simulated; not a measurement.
{"formula": "Mn2CoSn", "space_group": "Imm2", "property": "surface energy and work function", "of": {"face": "(0 1 1)", "terminations": ["half a plane of Mn, with Mn at 0.92 Å and Co at 1.80 Å beneath it as cut", "half a plane of Mn, with Sn at 0.97 Å beneath it as cut"]}, "method": {"name": "r²SCAN on a slab", "program": "dft", "known_error": "In our r²SCAN tests on four faces of Fe and Ni, work functions were 0.25 to 1.0 eV too low, and Fe's mean surface energy matched measurement; other magnets' are untested."}, "notes": ["The slab was started in the crystal's magnetic order, and no other was tried at the face.", "The surface stress is rough: in our test on one face of a metal, it went from 0.8 to 1.9 N/m with the mesh and the thickness.", "The moments are sizes, for each element's outermost atoms, however deep those lie. Each is within a sphere whose radius is about 0.4 of its atom's shortest bond, so a change in that bond at the face changes the value by that alone.", "The cut leaves half of one plane on each side, and a face that ends in a whole plane can have very different values.", "The cut breaks 24.6 Mn–Sn (2.73 to 2.86 Å), 18.5 Mn–Co (2.74 to 2.99 Å), 12.3 Mn–Mn (2.68 to 2.94 Å) and 6.2 Co–Sn (2.90 Å) bonds per nm², for the two new faces together.", "The slab's two sides differ, so its energy and stress are their means, and any pair of numbers is in the order of the terminations.", "The slab is bare and stoichiometric. A learned potential (PET-OMat) chose its cut and starting positions, from which r²SCAN relaxed it, with its middle held. A reconstruction may have been missed, and no other thickness was tried.", "The values leave out spin–orbit coupling.", "The remaining notes are on the crystal's structure and ground state.", "r²SCAN puts the magnetic metals Cr, Fe and Co too low in energy beside many of their compounds, so one that has been made can seem unstable, most of all where that element is among its competing phases.", "r²SCAN can give a metal moments that are too large, or that the real one lacks, and can choose the wrong order.", "r²SCAN's large moments on Mn made several metals' volumes over 5% too large in our tests."], "caution": "The crystal's structure or ground state is in some doubt; see the notes after the results.", "structure": {"cell": {"a": 3.534, "b": 4.172, "c": 8.183}, "sites": [["Mn", "2a", 0, 0, 0], ["Mn", "2b", 0, 0.5, 0.2531], ["Co", "2a", 0, 0, 0.5149], ["Sn", "2b", 0, 0.5, 0.7606]], "relaxed_in": "r²SCAN", "starting_structure": "a calculated one from the Materials Project", "slab": {"atoms": 32, "thickness_A": 14.9, "surface_cell": {"a": 3.53, "b": 9.19, "gamma": 90.0}}}, "values": {"mean_surface_energy_J_per_m2": 1.37, "work_function_eV": [3.72, 4.14], "mean_tensile_surface_stress_averaged_over_directions_N_per_m": 2.6, "outer_atoms_move_out_from_slab_middle_A": [{"Mn": -0.1}, {"Mn": -0.24}], "moment_within_spheres_of_topmost_atoms_μB": [{"Mn": 4.18, "Co": 1.64}, {"Mn": 4.06, "Co": 1.78}], "their_moment_within_spheres_in_the_crystal_μB": [{"Mn": 3.71, "Co": 1.81}, {"Mn": 3.71, "Co": 1.81}]}, "ground_state": {"method": "r²SCAN", "program": "dft", "energy_above_hull_meV_per_atom": 76, "magnetic_order": "antiferromagnetic"}, "notes_on_the_results": {"notes": ["Another cut of this face gives 1.35 J/m², as the mean of its two sides.", "The remaining notes are on the crystal's structure and ground state.", "The crystal's relaxation began in space group F-43m with 4 atoms in the primitive cell, and didn't keep that symmetry.", "Against the structure on which the magnetic orders were first compared, the lowest one's relaxation strains the crystal by up to 26.3% and shifts atoms by up to 0.05 Å."]}, "run_times": {"this_property": ["The learned potential PET-OMat, first guess at the structure, which DFT may not use (8 atoms): 11 s on 4 vCPUs (AMD EPYC).", "The learned potential PET-OMat, screening and relaxations of candidate slabs, 3 runs (at most 96 atoms): from 74 s (1 face) to 3.1 min (13 faces) on 16 vCPUs (AMD EPYC), summing to 6.3 min.", "r²SCAN relaxation in a fixed cell, 4 runs (spin-polarised, cell with vacuum): from 6.1 min (16 atoms, 99 k-points, 5 steps) to 47 min (48 atoms, 28 k-points, 7 steps) on 16 vCPUs, summing to 1.8 h.", "r²SCAN single point (48 atoms, 60 k-points, spin-polarised, cell with vacuum): 13 min on 32 vCPUs (AMD EPYC).", "r²SCAN single point, 6 runs (spin-polarised): from 63 s (8 atoms, 1,664 k-points) to 22 min (32 atoms, 96 k-points, cell with vacuum) on 16 vCPUs, summing to 42 min.", "Together these used 49 vCPU-hours.", "These runs were for 4 cuts of its faces together."]}}